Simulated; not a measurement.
{"step": "CH3O* → HCHO* + H*", "face": "Rh(111)", "about": "Part of a network of reactions for the thermal atomic layer deposition of Rh on itself. The slab was cut from the crystal at rev-vdW-DF2's lattice (a = 3.811 Å), and is 6.6 Å thick, with its lowest 50% of atoms held. In rev-vdW-DF2's tests of this slab with Cl, CO and an adatom, a finer k-mesh than the energies' moved an energy of adsorption by up to 0.01 eV (0.6%), a wider cell (where the site was the same) by 0.04 eV (2.1%), and more held layers by 0.06 eV (3.0%), where the percentages are of those energies' mean size. The clean slab has no moment in rev-vdW-DF2, but r²SCAN+rVV10 has a magnetic state that is 3 meV an atom lower, which isn't used.", "method": "Plane-wave PAW DFT in our DFT code. rev-vdW-DF2 made the structures and vibrations, from starts that learned potentials proposed, and r²SCAN+rVV10, optB88-vdW and RPBE are single points on those structures. optB88-vdW is close kin to rev-vdW-DF2, so their agreement shows little, and RPBE has no dispersion, so it binds large fragments too weakly. A star marks what is adsorbed. Each fragment is alone in its cell on a clean face, where a film that grows is crowded and rough. Energies are electronic, with no zero-point energy unless they say so. The slab is Rh64, with its lowest 32 atoms held, in a cell of 1.01 nm² by 22.5 Å, with a dipole correction. Its k-mesh is 2×2 shifted for structures and 3×3 shifted for energies, which are extrapolated from a Gaussian smearing of 0.2 eV. Each energy had a search for lower electronic states. rev-vdW-DF2's also tested for a magnet, and the other methods have spin only where it found one. Wavenumbers are with the slab held still, so by the reduced mass the stretch of a bond to one of its atoms is too low, by up to about half where that atom is much the lighter. Reactants and products are each at their lowest found, and apart, from runs that aren't among those timed here. Atoms count as bonded within 1.22 times the sum of their covalent radii plus 0.1 Å, and hollows of different stacking aren't told apart.", "search": "The learned potential PET-MAD began 18 scans and 40 guesses with the bonds half made, and refined the lowest, which it also tried at 24 other places. Another learned potential climbed from 32 copies of the lowest tops. DFT tried 2 of the lowest paths, and a lower one may exist. Moves between sites and conformers are taken to be faster than the step. One calculator jumped between all these structures, which is the likely cause of any warning on its trajectory's energy.", "known_errors": ["Against 15 barriers of small molecules on Ru, Rh, Ir and NiAl, derived from measurements (three are those of functionals that match molecular beams, one of them RPBE), the mean absolute error was 0.41 eV (46% of the mean size) in rev-vdW-DF2, 0.50 (55%) in r²SCAN+rVV10, 0.35 (39%) in optB88-vdW and 0.16 (18%) in RPBE. On average rev-vdW-DF2 put the 7 from the gas 0.56 eV (77%) too low, the 5 splittings on the surface 0.29 eV (31%) too low and the 3 recombinations 0.28 eV (22%) too high. In rev-vdW-DF2, 29 differences between them of over 0.2 eV (0.87 on average) were 58% off, and 86% had the right sign. So rev-vdW-DF2 missed our pass mark (0.2 eV and 25%, with differences under 50% off and 85% right in sign). RPBE met it. Trends between faces are barely tested. No measured case had a halogen, a precursor or a large ligand, or was on Mo or a silicide.", "A random 162 steps were searched again on PET-MAD alone, about three times as hard and from another seed. In rev-vdW-DF2 its top was over 0.1 eV lower (about 14% of a typical barrier) in 24, and that much higher in 11. Only 10 of the lower ones were converged saddles that lead to the products, and those were at most 0.5 eV lower.", "As a test of the program alone, VASP made r²SCAN+rVV10 single points on the same structures for 1099 steps of smaller fragments without spin. Its barriers differed from our DFT code's by a mean 0.004 eV (0.6% of their mean size), and by at most 0.03."], "outcome": "The top is a saddle that was converged on DFT's forces, with a negative curvature along its mode. DFT relaxations from its two sides gave the structures before and after it. Those could stop at 0.05 eV/Å, so either may be a shelf and no true minimum.", "top_above_the_reactants_eV": {"rev-vdW-DF2": 0.58, "r²SCAN+rVV10": 0.55, "optB88-vdW": 0.67, "RPBE": 0.68, "range": "0.13 eV, 21% of their mean size (0.12 eV without RPBE)"}, "reaction_energy_eV": {"rev-vdW-DF2": -0.15, "r²SCAN+rVV10": -0.21, "optB88-vdW": -0.07, "RPBE": -0.02, "range": "0.19 eV, 169% of their mean size (0.14 eV without RPBE)", "signs": "too near zero to tell"}, "rates": {"about": "By transition-state theory, at kT/h over the highest in free energy of the top and the two sides, with no tunnelling, diffusion or count of equivalent paths. Where two fragments meet, a constant is per site, and is to be multiplied by both coverages. The adsorbate's atoms vibrate harmonically on a rigid slab, with imaginary modes and those under 50 cm⁻¹ raised to that, which understates the entropy of what is loosely bound.", "°C": [200, 300, 400], "forward": {"rev-vdW-DF2_zero_point_change_to_the_top_eV": -0.16, "rev-vdW-DF2_prefactor_over_the_top_at_300_°C_per_s": "2.6e+12", "log10_rate_constant_per_s": {"rev-vdW-DF2": [7.9, 8.7, 9.3], "r²SCAN+rVV10": [8.2, 9.0, 9.5], "optB88-vdW": [6.9, 7.9, 8.7], "RPBE": [6.8, 7.8, 8.5], "range": [1.4, 1.2, 1.0], "range_without_RPBE": [1.3, 1.1, 0.8]}}, "backward": {"rev-vdW-DF2_zero_point_change_to_the_top_eV": 0.0, "rev-vdW-DF2_prefactor_over_the_top_at_300_°C_per_s": "2.1e+13", "log10_rate_constant_per_s": {"rev-vdW-DF2": [5.4, 6.9, 7.9], "r²SCAN+rVV10": [5.1, 6.6, 7.7], "optB88-vdW": [5.4, 6.8, 7.8], "RPBE": [5.8, 7.1, 8.1], "range": [0.7, 0.5, 0.4], "range_without_RPBE": [0.3, 0.3, 0.2]}}}, "in_rev-vdW-DF2": {"apart": {"CH3O*": "O to 3 Rh", "HCHO*": "C to 1 Rh; O to 2 Rh", "H*": "H to 3 Rh"}, "along_the_path": {"before": {"eV_against_the_top_on_the_structures_mesh": -0.41, "parting_C1–H3_Å": 1.11, "bonded": "O to 2 Rh"}, "top": {"eV_against_the_top_on_the_structures_mesh": 0.0, "parting_C1–H3_Å": 1.48, "bonded": "C to 1 Rh; H to 1 Rh; O to 2 Rh"}, "after": {"eV_against_the_top_on_the_structures_mesh": -0.72, "parting_C1–H3_Å": 2.62, "bonded": "C to 1 Rh; H to 3 Rh; O to 2 Rh"}}, "at_the_top": {"bonds_to_the_slab_Å": {"C1–Rh(s)": [2.25], "H3–Rh(s)": [1.62], "O5–Rh(s)": [2.14, 2.17]}, "own_bonds_Å": {"C1–H2": 1.1, "C1–H4": 1.1, "C1–O5": 1.39}, "bader_charge_e": -0.35, "bader_charges_e": {"C1": 0.44, "H2": 0.06, "H3": 0.02, "H4": 0.06, "O5": -0.93}, "work_function_eV": {"clean": 5.43, "with_it": 5.0}, "d_band_centre_of_the_bonded_atoms_when_clean_eV": -1.77, "largest_move_of_a_slab_atom_Å": 0.12, "wavenumbers_cm-1": "764i 146 172 190 265 342 545 835 969 1168 1213 1408 1946 2908 2994", "structure_Å": "C1 0.00 0.00 2.19; H2 -0.75 -0.70 2.59; H3 -0.79 1.10 1.59; H4 0.29 0.76 2.93; O5 1.14 -0.64 1.72; Rh(s) -0.72 0.46 0.11; Rh(s) 0.69 -1.89 0.05; Rh(s) 2.03 0.42 0.05"}}, "run_times": ["a search for a fragment's poses with the learned potential PET-MAD (69 atoms): 113 s on 16 vCPUs (AMD EPYC).", "a search for a step's saddles with the learned potential PET-MAD (69 atoms): 686 s on 16 vCPUs (AMD EPYC).", "rev-vdW-DF2 search for a saddle and its ends in our DFT code, with the learned potential PET-MAD choosing the steps (69 atoms): 495 s on 16 vCPUs (AMD EPYC).", "rev-vdW-DF2 relaxation of a slab in our DFT code (64 atoms): 27 s on 16 vCPUs (AMD EPYC).", "rev-vdW-DF2 single point on a slab in our DFT code, with a search for lower electronic states, 3 runs (64 to 69 atoms): 21 to 260 s each on 16 vCPUs (AMD EPYC).", "r²SCAN+rVV10 single point on a slab in our DFT code, with a search for lower electronic states, 2 runs (64 to 69 atoms): 103 to 133 s each on 16 vCPUs (AMD EPYC).", "optB88-vdW single point on a slab in our DFT code, with a search for lower electronic states, 2 runs (64 to 69 atoms): 43 to 44 s each on 16 vCPUs (AMD EPYC).", "RPBE single point on a slab in our DFT code, with a search for lower electronic states, 2 runs (64 to 69 atoms): 26 to 38 s each on 16 vCPUs (AMD EPYC).", "searches for saddles and their ends with a learned potential, and not DFT (69 atoms): 13 s on one shared H100.", "rev-vdW-DF2 force constants of an adsorbate by finite differences in our DFT code (69 atoms): 375 s on 16 vCPUs (AMD EPYC)."]}